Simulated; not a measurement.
{"material": "Ni(111) on SrO-ended SrTiO₃(001) (cubic perovskite structure)", "family": "metal films on oxides and halides", "design": {"metal": "Ni(111)", "substrate": "SrTiO3(001):SrO"}, "interface": "Ni(111) on SrO-ended SrTiO₃(001) (cubic perovskite structure)", "metal_structure": "fcc", "model": "A clean film on a clean face, at 0 K. It is strained to a common cell with at least six of its atoms to a layer, and never to a smaller one or a multiple of that, even where the two lattices match, so it usually meets the face at many different sites. The work of adhesion is the work to part them, or twice the metal's surface energy if that is less. The contact angle follows from it by the Young–Dupré equation.", "method": "r²SCAN+rVV10 with PAW at 450 eV, in the DFT code. The learned potential PET-MAD searched for the face's reconstruction and the film's placing, and DFT relaxed the lowest that it found, with the ceramic's lower half held and the film's outer layers rigid. There is no dipole correction. Each material's crystal and surface energy, and an insulator's band edges, were calculated once beforehand, and aren't among this design's timed runs.", "check_against_measurements": {"summary": "The work of adhesion was compared with published wetting, mostly read at second hand (Harding 1970, Ogino 1973, Li 1992, Gladkikh 2015, and others). Nearly all is of liquid drops, whose works were divided by 0.78, the median ratio of the liquids' measured tensions to the calculated surface energies. On 46 pairs, changes were 0.73 J/m² off, against 0.84 for predicting none, but changes of substrate alone were no better than predicting none, and Fe, Co and Ni on silica came out about 1 J/m² too low. So the least change is supported only for a change of metal. A single contact angle, fitted to all pairs, does better, at 0.60. Pairs that reacted in the laboratory were left out, though some are allowed here, such as Ti on MgO. The angle was not scored, and the height and the barrier are unchecked. Three pairs that were found later, on Y₂O₃ and BaTiO₃, were missed by 0.4 to 0.6 J/m², and leave those figures nearly as they are. Only 16 of the listed crystals were compared, so the rest are unchecked, as are films of Sb, Bi and compounds.", "properties": {"work of adhesion": {"bar": "missed, with an error in a change of 0.73 J/m² where at most 0.45 was allowed, and 73% of signs right where 80% were needed", "least_change_taken_as_resolved": "0.8 J/m²"}}, "failed": {"a work of adhesion's change between two substrates": "an error in a change of 0.68 J/m², against a bar of 0.45 and 0.60 for predicting no change"}}, "warnings": ["A barrier below about 1 eV may be no barrier at all, since r²SCAN's Fermi level stops near its own conduction edge, which lies up to 0.8 eV below HSE06's.", "The pair was screened for reactions by a potential with no spin, which can miss this metal's.", "There is no Hubbard U, and no spin unless the metal is a magnet, so electrons that pass to the oxide's cations are poorly described."], "work_of_adhesion_J_per_m2": 1.03, "work_to_part_J_per_m2": 1.03, "work_to_part_before_sides_relax_J_per_m2": 1.65, "work_to_part_by_PET_MAD_J_per_m2": 0.76, "given_back_as_sides_relax_J_per_m2": {"film": 0.55, "ceramic": 0.07}, "contact_angle_degrees": 126, "metal_surface_energy_J_per_m2": 2.47, "ceramic_surface_energy_mean_of_both_faces_J_per_m2": 1.43, "first_layer_above_highest_ceramic_atom_angstrom": 2.37, "first_layer_to_nearest_ceramic_atom": {"Ni–Sr": {"least_angstrom": 2.9, "mean_angstrom": 3.11, "film_atoms": 15, "film_atoms_near_the_least": 12, "near_means_within_angstrom": 0.35}, "Ni–O": {"least_angstrom": 1.99, "mean_angstrom": 2.88, "film_atoms": 15, "film_atoms_near_the_least": 4, "near_means_within_angstrom": 0.35}, "Ni–Ti": {"least_angstrom": 3.95, "mean_angstrom": 4.63, "film_atoms": 15, "film_atoms_near_the_least": 4, "near_means_within_angstrom": 0.35}}, "in_the_top_angstrom_of_a_cell_of_the_bare_face": "1 O and 1 Sr", "area_angstrom2": 75.9, "film_principal_strains": [0.0056, -0.0324], "angle_as_laid_between_film_shortest_in_plane_bond_and_face_shortest_repeat_degrees": 12.5, "k_mesh": [3, 3, 1], "electron_barrier_with_HSE06_edges_eV": 0.95, "ceramic_HSE06_gap_on_its_mesh_eV": 3.36, "barrier_range_over_the_middle_atoms_eV": 0.24, "barrier_definition": "The bulk's HSE06 conduction edge, lined up on the electrostatic potential at the slab's middle atoms, less the slab's r²SCAN+rVV10 Fermi level. The range is the span of those atoms' line-ups. That span is between single sites of a thin, relaxed slab, and isn't the mean's error. In 173 test designs the innermost atoms alone moved the mean by at most about 0.25 eV.", "bulk_HSE06_and_r2SCAN_edges_seconds_on_16_CPUs": 19, "structure_relaxed_by_PET_MAD": {"cell_angstrom": [[3.897, 7.794, 0.0], [-7.794, 3.897, 0.0], [0.0, 0.0, 29.246]], "elements": ["Sr", "Sr", "Sr", "Sr", "Sr", "O", "O", "O", "O", "O", "Ti", "Ti", "Ti", "Ti", "Ti", "O", "O", "O", "O", "O", "O", "O", "O", "O", "O", "Sr", "Sr", "Sr", "Sr", "Sr", "O", "O", "O", "O", "O", "Ti", "Ti", "Ti", "Ti", "Ti", "O", "O", "O", "O", "O", "O", "O", "O", "O", "O", "Sr", "Sr", "Sr", "Sr", "Sr", "O", "O", "O", "O", "O", "Ti", "Ti", "Ti", "Ti", "Ti", "O", "O", "O", "O", "O", "O", "O", "O", "O", "O", "Ni", "Ni", "Ni", "Ni", "Ni", "Ni", "Ni", "Ni", "Ni", "Ni", "Ni", "Ni", "Ni", "Ni", "Ni", "Ni", "Ni", "Ni", "Ni", "Ni", "Ni", "Ni", "Ni", "Ni", "Ni", "Ni", "Ni", "Ni", "Ni", "Ni", "Ni", "Ni", "Ni", "Ni", "Ni", "Ni", "Ni", "Ni", "Ni", "Ni", "Ni", "Ni", "Ni", "Ni", "Ni", "Ni", "Ni", "Ni", "Ni", "Ni", "Ni", "Ni", "Ni", "Ni", "Ni", "Ni", "Ni", "Ni", "Ni", "Ni"], "positions_angstrom": [[-3.928, 3.941, 15.031], [-3.86, 7.782, 15.098], [-3.899, 11.686, 15.034], [-0.043, 3.91, 15.092], [0.024, 7.744, 15.045], [-2.118, 2.039, 15.292], [-1.947, 5.859, 15.174], [-1.793, 9.641, 15.29], [-5.94, 5.756, 15.31], [2.034, 5.932, 15.32], [-1.977, 1.964, 13.332], [-1.954, 5.848, 13.339], [-1.929, 9.724, 13.325], [-5.87, 5.852, 13.335], [1.962, 5.84, 13.337], [-0.002, 9.742, 13.2], [-3.928, 5.86, 13.291], [-3.873, 9.72, 13.332], [-0.028, 1.969, 13.331], [0.03, 5.831, 13.291], [-1.96, 3.902, 13.244], [-1.937, 7.791, 13.23], [-5.86, 3.885, 13.3], [-5.847, 7.794, 13.379], [1.961, 7.804, 13.301], [-3.895, 3.897, 11.293], [-3.883, 7.79, 11.302], [-0.002, -0.001, 11.299], [-0.021, 3.901, 11.302], [-0.004, 7.792, 11.296], [-1.931, 1.943, 11.335], [-1.948, 5.841, 11.307], [-1.97, 9.752, 11.334], [-5.876, 5.858, 11.364], [1.978, 5.833, 11.365], [-1.949, 1.949, 9.406], [-1.949, 5.846, 9.406], [-1.949, 9.743, 9.406], [-5.846, 5.846, 9.406], [1.948, 5.846, 9.406], [-3.897, 1.949, 9.406], [-3.897, 5.846, 9.406], [-3.897, 9.743, 9.406], [0.0, 1.949, 9.406], [0.0, 5.846, 9.406], [-1.949, 3.897, 9.406], [-1.949, 7.794, 9.406], [-5.846, 3.897, 9.406], [1.948, 3.897, 9.406], [1.948, 7.794, 9.406], [-3.884, 3.912, 7.338], [-3.884, 7.809, 7.338], [-7.781, 3.912, 7.338], [0.014, 3.912, 7.338], [0.014, 7.809, 7.338], [-1.96, 1.939, 7.431], [-1.96, 5.836, 7.431], [-1.96, 9.734, 7.431], [-5.857, 5.836, 7.431], [1.937, 5.836, 7.431], [-1.901, 1.997, 5.595], [-1.901, 5.894, 5.595], [-1.901, 9.791, 5.595], [-5.798, 5.894, 5.595], [1.996, 5.894, 5.595], [-0.046, 9.705, 5.501], [-3.943, 5.808, 5.501], [-3.943, 9.705, 5.501], [-0.046, 1.911, 5.501], [-0.046, 5.808, 5.501], [-1.991, 3.857, 5.5], [-1.991, 7.754, 5.5], [-5.888, 3.857, 5.5], [1.906, 3.857, 5.5], [1.906, 7.754, 5.5], [-0.641, 11.675, 17.816], [-1.333, 9.425, 17.184], [2.169, 14.828, 17.768], [1.696, 12.422, 17.759], [-2.334, 13.311, 17.189], [-2.997, 10.962, 17.811], [-3.576, 8.629, 17.856], [-0.106, 14.01, 17.811], [-4.239, 14.73, 17.842], [-4.826, 12.404, 17.815], [-5.494, 10.072, 17.21], [-1.967, 15.584, 17.821], [1.309, 10.062, 17.186], [-7.207, 11.752, 17.864], [-3.822, 17.143, 17.815], [0.313, 12.6, 19.78], [-0.177, 10.2, 19.542], [-0.751, 7.93, 19.763], [2.632, 13.393, 19.769], [-1.537, 14.15, 19.707], [-2.007, 11.833, 19.764], [-2.494, 9.512, 19.729], [0.813, 14.968, 19.777], [-3.345, 15.738, 19.79], [-3.81, 13.362, 19.736], [-4.377, 11.015, 19.714], [-1.008, 16.517, 19.773], [-5.694, 14.922, 19.696], [-6.162, 12.62, 19.781], [-6.677, 10.285, 19.715], [1.277, 13.598, 21.745], [0.758, 11.26, 21.745], [0.238, 8.922, 21.745], [-0.282, 6.584, 21.745], [-0.541, 15.157, 21.745], [-1.061, 12.819, 21.745], [-1.581, 10.481, 21.745], [-2.1, 8.143, 21.745], [-2.36, 16.716, 21.745], [-2.88, 14.378, 21.745], [-3.399, 12.04, 21.745], [-3.919, 9.701, 21.745], [-4.698, 15.937, 21.745], [-5.218, 13.598, 21.745], [-5.738, 11.26, 21.745], [-0.628, 11.52, 23.746], [-1.148, 9.182, 23.746], [2.23, 14.638, 23.746], [1.71, 12.3, 23.746], [-2.447, 13.079, 23.746], [-2.966, 10.741, 23.746], [-3.486, 8.402, 23.746], [-0.108, 13.858, 23.746], [-4.265, 14.638, 23.746], [-4.785, 12.3, 23.746], [-5.304, 9.961, 23.746], [-1.927, 15.417, 23.746], [1.191, 9.961, 23.746], [-7.123, 11.52, 23.746], [-3.746, 16.976, 23.746]]}, "structure_relaxed_by_DFT": {"cell_angstrom": [[3.897, 7.794, 0.0], [-7.794, 3.897, 0.0], [0.0, 0.0, 29.246]], "elements": ["Sr", "Sr", "Sr", "Sr", "Sr", "O", "O", "O", "O", "O", "Ti", "Ti", "Ti", "Ti", "Ti", "O", "O", "O", "O", "O", "O", "O", "O", "O", "O", "Sr", "Sr", "Sr", "Sr", "Sr", "O", "O", "O", "O", "O", "Ti", "Ti", "Ti", "Ti", "Ti", "O", "O", "O", "O", "O", "O", "O", "O", "O", "O", "Sr", "Sr", "Sr", "Sr", "Sr", "O", "O", "O", "O", "O", "Ti", "Ti", "Ti", "Ti", "Ti", "O", "O", "O", "O", "O", "O", "O", "O", "O", "O", "Ni", "Ni", "Ni", "Ni", "Ni", "Ni", "Ni", "Ni", "Ni", "Ni", "Ni", "Ni", "Ni", "Ni", "Ni", "Ni", "Ni", "Ni", "Ni", "Ni", "Ni", "Ni", "Ni", "Ni", "Ni", "Ni", "Ni", "Ni", "Ni", "Ni", "Ni", "Ni", "Ni", "Ni", "Ni", "Ni", "Ni", "Ni", "Ni", "Ni", "Ni", "Ni", "Ni", "Ni", "Ni", "Ni", "Ni", "Ni", "Ni", "Ni", "Ni", "Ni", "Ni", "Ni", "Ni", "Ni", "Ni", "Ni", "Ni", "Ni"], "positions_angstrom": [[-3.929, 3.929, 15.008], [-3.863, 7.775, 15.074], [-3.905, 11.687, 15.007], [-0.04, 3.906, 15.071], [0.029, 7.744, 15.01], [-2.121, 2.034, 15.264], [-1.95, 5.859, 15.179], [-1.78, 9.629, 15.268], [-5.927, 5.759, 15.303], [2.03, 5.918, 15.294], [-1.975, 1.962, 13.311], [-1.951, 5.842, 13.322], [-1.927, 9.717, 13.316], [-5.864, 5.845, 13.327], [1.964, 5.834, 13.323], [-0.002, 9.74, 13.183], [-3.925, 5.853, 13.28], [-3.874, 9.716, 13.318], [-0.026, 1.966, 13.32], [0.025, 5.827, 13.278], [-1.96, 3.9, 13.236], [-1.939, 7.785, 13.222], [-5.864, 3.883, 13.292], [-5.847, 7.788, 13.357], [1.961, 7.799, 13.284], [-3.898, 3.896, 11.282], [-3.883, 7.79, 11.292], [0.001, -0.003, 11.289], [-0.015, 3.897, 11.292], [-0.003, 7.791, 11.282], [-1.93, 1.942, 11.329], [-1.95, 5.842, 11.309], [-1.969, 9.75, 11.327], [-5.877, 5.852, 11.358], [1.978, 5.83, 11.357], [-1.949, 1.949, 9.406], [-1.949, 5.846, 9.406], [-1.949, 9.743, 9.406], [-5.846, 5.846, 9.406], [1.948, 5.846, 9.406], [-3.897, 1.949, 9.406], [-3.897, 5.846, 9.406], [-3.897, 9.743, 9.406], [0.0, 1.949, 9.406], [0.0, 5.846, 9.406], [-1.949, 3.897, 9.406], [-1.949, 7.794, 9.406], [-5.846, 3.897, 9.406], [1.948, 3.897, 9.406], [1.948, 7.794, 9.406], [-3.884, 3.912, 7.338], [-3.884, 7.809, 7.338], [-7.781, 3.912, 7.338], [0.014, 3.912, 7.338], [0.014, 7.809, 7.338], [-1.96, 1.939, 7.431], [-1.96, 5.836, 7.431], [-1.96, 9.734, 7.431], [-5.857, 5.836, 7.431], [1.937, 5.836, 7.431], [-1.901, 1.997, 5.595], [-1.901, 5.894, 5.595], [-1.901, 9.791, 5.595], [-5.798, 5.894, 5.595], [1.996, 5.894, 5.595], [-0.046, 9.705, 5.501], [-3.943, 5.808, 5.501], [-3.943, 9.705, 5.501], [-0.046, 1.911, 5.501], [-0.046, 5.808, 5.501], [-1.991, 3.857, 5.5], [-1.991, 7.754, 5.5], [-5.888, 3.857, 5.5], [1.906, 3.857, 5.5], [1.906, 7.754, 5.5], [-0.619, 11.63, 17.847], [-1.281, 9.378, 17.236], [2.188, 14.787, 17.753], [1.712, 12.404, 17.77], [-2.357, 13.262, 17.243], [-2.986, 10.919, 17.832], [-3.549, 8.585, 17.875], [-0.109, 13.981, 17.846], [-4.237, 14.728, 17.867], [-4.801, 12.404, 17.843], [-5.436, 10.061, 17.243], [-1.952, 15.556, 17.841], [1.299, 10.05, 17.212], [-7.164, 11.714, 17.869], [-3.779, 17.122, 17.852], [0.319, 12.627, 19.809], [-0.186, 10.256, 19.673], [-0.746, 7.962, 19.75], [2.644, 13.411, 19.801], [-1.522, 14.177, 19.757], [-2.012, 11.86, 19.778], [-2.517, 9.53, 19.77], [0.833, 14.986, 19.797], [-3.325, 15.759, 19.82], [-3.815, 13.397, 19.774], [-4.371, 11.053, 19.75], [-1.0, 16.541, 19.793], [-5.681, 14.955, 19.725], [-6.17, 12.642, 19.8], [-6.681, 10.306, 19.763], [1.28, 13.638, 21.788], [0.76, 11.3, 21.788], [0.24, 8.962, 21.788], [-0.279, 6.623, 21.788], [-0.539, 15.197, 21.788], [-1.059, 12.859, 21.788], [-1.578, 10.52, 21.788], [-2.098, 8.182, 21.788], [-2.358, 16.756, 21.788], [-2.877, 14.418, 21.788], [-3.397, 12.079, 21.788], [-3.917, 9.741, 21.788], [-4.696, 15.976, 21.788], [-5.216, 13.638, 21.788], [-5.735, 11.3, 21.788], [-0.626, 11.56, 23.789], [-1.145, 9.221, 23.789], [2.232, 14.677, 23.789], [1.712, 12.339, 23.789], [-2.444, 13.118, 23.789], [-2.964, 10.78, 23.789], [-3.484, 8.442, 23.789], [-0.106, 13.898, 23.789], [-4.263, 14.677, 23.789], [-4.783, 12.339, 23.789], [-5.302, 10.001, 23.789], [-1.925, 15.457, 23.789], [1.193, 10.001, 23.789], [-7.121, 11.56, 23.789], [-3.743, 17.016, 23.789]]}, "run_times": ["search of a film's placings with PET-MAD (135 atoms): 146 s on 16 vCPUs (AMD EPYC).", "r²SCAN+rVV10 relaxation of a slab (135 atoms): 636 s on 60 vCPUs (AMD EPYC).", "r²SCAN+rVV10 relaxation of a slab, 4 runs (60 to 75 atoms): 75 to 1,958 s each on 16 vCPUs (AMD EPYC, Intel Xeon).", "r²SCAN+rVV10 levels of a slab (135 atoms): 134 s on 60 vCPUs (AMD EPYC)."]}